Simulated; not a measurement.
{"formula": "Cs2Ce2O5", "space_group": "C2/m", "property": "orbital make-up of the electronic states", "method": {"name": "r²SCAN, with Löwdin's projections of the states", "program": "our DFT code", "known_error": "In our tests on 61 crystals, our DFT code and VASP agreed within 0.05 eV on a centre and 1 point on a share nine times in ten, but another choice of orbitals often changes a share by 10 to 60% of itself, and typically moves a centre by 0.1 eV, or by 0.3 for an early metal's d and 0.7 for a metal's p."}, "notes": ["Our DFT code projects the states on free atoms' orbitals, made orthogonal by Löwdin's method, and our own script averages over energy, so counts and shares are approximate.", "A shell's centre is the mean energy of the middle 80% of its filled states, over all its element's atoms, and its marks are the means around their 10% and 90% points. Its count includes its share of the bonds, so a formally empty shell has one too.", "What a shell has below the lowest energy that is counted, as in the 2s bands of N, O and F, is left out, so its count can be short.", "Energies are from the valence-band top, and states are counted down to −12 eV, or −17 for Cs 5p. A shell may have gaps between its marks, so its centre is a mean and needn't be a level. Weight in a distant band can pull a mark far out, and the centre too.", "The shares of the highest filled and the lowest empty state are means over any states that are degenerate with them. Those within 0.3 eV can differ, since a flatter band nearby can outweigh that state.", "The rest of the states lies in shells that aren't named, such as most elements' outer s, or in no orbital, as between the atoms. Most metals' empty p shells aren't projected on, so their neighbours' counts and shares take in part of that weight.", "The empty d shell of Cs isn't projected on, so the other atoms' shares take in part of that weight.", "The d shell of Ce is wide enough to take in part of the neighbours' states, so its weight in the filled states can be too high.", "These states are calculated without spin–orbit coupling, which would split Ce 4f and Cs 5p.", "The remaining notes are on the crystal's structure and ground state.", "The gap in r²SCAN is typically 20 to 30% too narrow, by our tests."], "structure": {"cell": {"a": 13.27, "b": 4.355, "c": 7.466, "beta": 100.33}, "sites": [["Cs", "4i", 0.3902, 0, 0.6424], ["Ce", "4i", 0.1442, 0, 0.8971], ["O", "2a", 0, 0, 0], ["O", "4i", 0.1347, 0, 0.6301], ["O", "4i", 0.3174, 0, 0.0233]], "relaxed_in": "r²SCAN", "starting_structure": "a calculated one from the Alexandria database"}, "values": {"filled_shells": {"Cs 5p": {"electrons_per_atom": 5.9, "centre_eV": -7.3, "lower_mark_eV": -7.7, "upper_mark_eV": -7.0}, "Ce 5d": {"electrons_per_atom": 1.6, "centre_eV": -2.09, "lower_mark_eV": -3.1, "upper_mark_eV": -1.0}, "Ce 4f": {"electrons_per_atom": 0.9, "centre_eV": -1.14, "lower_mark_eV": -2.2, "upper_mark_eV": -0.3}, "O 2p": {"electrons_per_atom": 4.7, "centre_eV": -1.39, "lower_mark_eV": -2.6, "upper_mark_eV": -0.4}}, "shares_within_0.3_eV_of_the_valence_band_top_percent": {"O 2p": 81, "Ce 4f": 8, "Ce 5d": 2, "the rest": 9}, "shares_within_0.3_eV_of_the_conduction_band_bottom_percent": {"Ce 4f": 95, "Ce 5d": 2, "O 2p": 1, "the rest": 1}, "shares_of_the_highest_filled_state_percent": {"O 2p": 84, "Ce 4f": 4, "Ce 5d": 1, "the rest": 11}, "shares_of_the_lowest_empty_state_percent": {"Ce 4f": 100}}, "ground_state": {"method": "r²SCAN", "program": "our DFT code", "energy_above_hull_meV_per_atom": 97, "magnetic_order": "none"}, "notes_on_the_results": {"notes": ["The highest energy at which Cs 5p holds most of the states is −6.98 eV, and the next band begins 4.05 eV above that."]}, "run_times": {"this_property": ["Our DFT code, r²SCAN single point with density of states (9 atoms, 144 k-points, 1,568-point k-mesh for the density of states): 48 s on 16 vCPUs (Intel Xeon)."]}}